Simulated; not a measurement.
{"formula": "GeP2Se6", "space_group": "R3", "property": "refractive index and optical absorption", "method": {"name": "r²SCAN+rVV10 by independent particles, moved to HSE06's gap, without excitons, local fields, phonons or spin–orbit coupling", "program": "dft", "known_error": "In our tests on 54 crystals with direct gaps over 1.2 eV, it missed the refractive index measured below the gap by 3% on average, while Abbe numbers were about a quarter too high, and absorption near the edge was often only half the measured."}, "notes": ["Local fields would lower the index and the absorption most for light polarised perpendicular to its layers. In our tests on four layered semiconductors, that index less the one within the layers was 0.2 to 0.6 too high, so a large birefringence may be half the real one, and a small one many times too small or of the wrong sign.", "The onsets share the error of HSE06's gap. In our tests on 150 semiconductors to which it gave 1 to 4 eV, HSE06 missed the measured gap by 0.3 eV on average, and was up to about 1 eV too narrow in ionic ones."], "caution": "The crystal's structure or ground state is in some doubt; see the notes after the results.", "structure": {"cell": {"a": 6.245, "c": 19.825}, "sites": [["Ge", "3a", 0, 0, 0], ["P", "3a", 0, 0, 0.2759], ["P", "3a", 0, 0, 0.3878], ["Se", "9b", 0.0048, 0.3181, 0.084], ["Se", "9b", 0.005, 0.6907, 0.9147]], "relaxed_in": "r²SCAN+rVV10", "starting_structure": "a calculated one from the Alexandria database"}, "values": {"refractive_index_at_long_wavelengths": 3.13, "electronic_permittivity": 9.8, "refractive_index_at_589_nm": 3.25, "refractive_index_at_589_nm_by_polarisation": {"across c": 3.35, "along c": 3.06}, "birefringence_at_long_wavelengths": 0.516, "birefringence_at_589_nm": 0.294, "abbe_number": null, "onset_of_direct_absorption_at_1_per_μm_eV": 1.34, "onset_above_band_gap_eV": 0.3, "onset_of_direct_absorption_at_10_per_μm_eV": 1.68, "direct_absorption_at_589_nm_per_μm": 14, "efficiency_of_an_ideal_solar_cell_0.5_μm_thick_by_direct_absorption_percent": 25.0}, "ground_state": {"method": "r²SCAN+rVV10", "program": "dft", "energy_above_hull_meV_per_atom": 5, "magnetic_order": "none"}, "notes_on_the_results": {"notes": ["Every transition is moved up by 0.45 eV, which makes the least direct gap 1.17 eV, as in HSE06. The band gap in HSE06 is 1.04 eV, and without phonons nothing is absorbed between the two.", "The transition across r²SCAN+rVV10's least direct gap, at Γ, is weak: its Kane energy 2|p|²/m is 0.20 eV, as a mean over polarisations (0.29 across c and 0.00 along c). That is summed over the 2 transitions within about 0.03 eV of the lowest. The first transition at that point whose mean Kane energy is 1 eV or more lies 0.23 eV higher.", "Some polarisation reaches 1 per μm at 1.33 eV, and at 1.42 eV all of them do, a spread of 0.09 eV. By axis, it is first reached at 1.33 eV across c and 1.42 eV along c.", "Up to 8 eV, the mean ε₂, smoothed, has peaks of 5.0 at 2.3 eV, 13 at 4.5 eV and 11 at 6.1 eV.", "Light of 589 nm lies above the direct gap, so the index there is the real part of a complex one, which we haven't tested and which can change fast with the wavelength. The mean index doesn't rise from 656 nm to 486, where it is 3.38 and 3.00, so it has no Abbe number.", "Sunlight (AM1.5G) offers 46.1 mA/cm² above the band gap of 1.04 eV, of which a film 500 nm thick on a mirror, with no reflection at its front, absorbs 36.6 by direct transitions. With only the radiative loss of a perfect absorber with that gap, a film's efficiency would be 25.0%.", "The remaining notes are on the crystal's structure and ground state.", "At its size, the gap in r²SCAN+rVV10 is typically 20 to 40% too narrow, by our tests, and can be under half the real one."]}, "run_times": {"this_property": ["HSE06 single point with band energies (9 atoms, 81 k-points, bands at 7 k-points): 39 s on 16 vCPUs (AMD EPYC).", "r²SCAN+rVV10 single point with independent-particle optics, 2 runs (9 atoms, 196 k-points): 50 s (1 k-point for the optics, 14 empty bands) and 7.5 min (42 empty bands) on 4 vCPUs (AMD EPYC).", "Together these used 44 vCPU-minutes."]}}